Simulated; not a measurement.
{"formula": "Tb3CuSiSe7", "space_group": "P6_3", "property": "point defect", "of": {"defect": "Zr on Tb's site"}, "method": {"name": "r²SCAN supercell at one k-point, searched from several starting structures in PBEsol, corrected for its size, and set against HSE06's band edges", "program": "VASP 6.6.1, with our DFT code for the band edges and the permittivity, and pydefect 0.10.1 for the correction"}, "notes": ["Charges from +1 to −1 were calculated, in a supercell of 48 atoms whose images lie 10.3 Å apart. There, at one mean-value k-point, away from Γ, VASP relaxed eleven defect structures with PBEsol, and then, with r²SCAN, the best at each charge that the defect held. A relaxation stops, often at its first step in the second functional, once it is predicted to gain under 4 meV more in the first or 8 meV in the second, and that gain is counted. One that runs out of steps may have up to 50 meV left. The size correction (after Kumagai and Oba) uses a static permittivity of 15.8 to 17.4 by axis.", "Aligned by the mean electrostatic potential, HSE06's valence-band top lies 0.39 eV below r²SCAN's, and its conduction-band bottom 0.12 eV above r²SCAN's, whose gap is 1.84 eV with the supercell's settings. The 4f electrons of Tb are held in the core, so any band edge, level or trapping that they would bring is left out. Unless it is said below, a deep level stays put while those edges move, so its depth changes by that edge's shift.", "Where Zr has a partly filled d or f shell, its levels are less sure, since r²SCAN misplaces such a shell.", "Each charge's spin was chosen at a k-point that splits degenerate levels, and in PBEsol unless another came close there, so a higher one may be the true one. Only the nearest neighbours are listed, so longer bonds may be left out.", "The remaining notes are on the crystal's structure and ground state.", "Tb is calculated as trivalent, with its 4f electrons held in the core, so their moment and levels are left out. Its PAW file is pslibrary's, regenerated with an added f projector that was set by agreement with VASP.", "r²SCAN puts Cu's and Ag's filled d levels too high, so such a compound's gap is typically 0.6 to 1.1 eV too narrow, and can close."], "caution": "Some of these results are doubtful; see the notes after them.", "values": {"host_band_gap_eV": 2.35, "stable_charges": [1, 0, -1], "transition_levels": [{"charges": "+1/0", "above_valence_band_eV": 1.63, "below_conduction_band_eV": 0.73, "kind": "electron localised at the defect"}, {"charges": "0/-1", "above_valence_band_eV": null, "below_conduction_band_eV": null}], "formation_energy_with_fermi_level_at_valence_band_top_eV": {"+1": -0.27, "0": 1.36, "-1": 3.7}, "formation_energy_with_fermi_level_in_mid_gap_eV": 0.91, "growth_for_these_energies": {"favours_the_defect": "most", "chemical_potentials_from_elements_at_0_K_eV": {"Zr": -3.15, "Tb": -4.33}, "in_equilibrium_with": ["elemental Si", "solid Cu₄Si from our own calculations", "solid SiSe₂ (structure by analogy)", "solid ZrSe₂ from the Materials Project"]}, "unpaired_electrons_outside_4f_shells": {"+1": 0, "0": 1, "-1": 2}, "capture_of_a_carrier": {"charge_before": 0, "captures": "hole", "zero_phonon_line_eV": 1.63, "relaxation_energy_eV": 0.24, "mean_phonon_energy_meV": 20, "huang_rhys_factor": 11.9, "classical_barrier_to_nonradiative_capture_eV": 2.01, "emission_peak_if_radiative_eV": 1.39, "emission_width_at_300_K_eV": 0.27}}, "structure": {"cell": {"a": 10.329, "c": 6.017}, "sites": [["Tb", "6c", 0.1328, 0.3562, 0], ["Cu", "2a", 0, 0, 0.452], ["Si", "2b", "1/3", "2/3", 0.5903], ["Se", "2b", "1/3", "2/3", 0.2162], ["Se", "6c", 0.0985, 0.2595, 0.468], ["Se", "6c", 0.1017, 0.5794, 0.7425]], "relaxed_in": "r²SCAN", "starting_structure": "a calculated one from the Materials Project"}, "ground_state": {"method": "r²SCAN", "program": "our DFT code", "energy_above_hull_meV_per_atom": 0, "magnetic_order_without_4f_moments": "none"}, "notes_on_the_results": {"notes": ["At the level (+1/0) the electron is localised on a single Zr (one with 8 Se neighbours). Its energy is taken from the orbital that it fills, in the distorted cell with that orbital empty, since r²SCAN would spread it out, and moves with the conduction-band bottom from r²SCAN to HSE06. The level (0/−1) isn't settled, since if the localised electron comes out too deep, it comes out too near the conduction band. The crossing (+1/−1) doesn't depend on that, and lies 1.98 eV above the valence-band top.", "At a charge of +1, it has 8 Se at 2.72 to 3.20 Å and 1 Cu at 3.07 Å, where Tb had 8 Se at 2.87 to 3.32 Å and 1 Cu at 3.23 Å. At a charge of −1, with two unpaired electrons and 78% of the atoms' spin on one Zr, it has 7 Se at 2.80 to 3.06 Å and 1 Cu at 3.38 Å, where Tb had 8 Se at 2.87 to 3.32 Å and 1 Cu at 3.23 Å (of which 1 Se is now 3.72 Å away), and lies 0.3 Å off the site. At a charge of 0 the defect has the localised electron. 72% of its orbital is on one Zr. The Zr's 8 bonds to Se, of 2.72 to 3.20 Å, change by between −0.04 and +0.14 Å.", "At a charge of 0 the defect can capture a hole from the valence-band top, which frees 1.63 eV. The atoms then move, by 2.4 amu^½ Å in mass-weighted distance, and give 0.24 eV to phonons, so the emission peaks at 1.39 eV. Of that relaxation, 0.10 eV is the correction for the cell's size, mostly for the ions' polarisation beyond it. The motion and its forces are only those within the cell. By the forces that set off that motion, the phonons' mean energy is 20 meV, and so the Huang–Rhys factor is 12. That makes the band 0.16 eV wide at half its height in the cold, and 0.27 eV at 300 K. The two states' parabolas cross 2.0 eV up, which is the classical barrier to capture without light. Any error in HSE06's gap passes into these energies. Stiff modes rule the phonons' mean energy, so the Huang–Rhys factor is a lower bound. In our tests in GaN, this method's emission peaks were 0.15 to 0.9 eV too low.", "These numbers aren't settled, and are only for information. Counted from the valence-band top, the runs put the level (0/−1) at 2.34 eV.", "With the Fermi level less than 0.27 eV above the valence-band top its energy is below zero, so it would form until it had pushed the Fermi level back."], "on_the_method": {"known_error": "Twenty donors' levels were 0.15 eV from measured ones on average, but the seven deeper than 0.1 eV were 0.4 off and the worst 1.4; formation energies were 0.5 eV off for Schottky and Frenkel pairs, nearly all in halides, and a like calculation of neutral oxygen vacancies was 0.8 eV off."}}, "run_times": {"this_property": ["Our DFT code, r²SCAN single point (24 atoms, 36 k-points): 37 s on 4 vCPUs (Intel Xeon).", "Our DFT code, HSE06 single point with band energies (24 atoms, 36 k-points, bands at 2 k-points): 7.5 min on 32 vCPUs (Intel Xeon).", "Our DFT code, r²SCAN single point with band energies (24 atoms, 45 k-points, bands at 4 k-points): 41 s on 4 vCPUs (Intel Xeon).", "Our DFT code, r²SCAN DFPT Γ-point phonons, permittivity and Born charges with their ground state (24 atoms, 45 k-points, 288-point k-mesh for the field's response in a reduced basis): 69 min on 16 vCPUs (AMD EPYC).", "pydefect, finite-size charge corrections, 18 runs: 2 to 4 s each on 4 vCPUs (AMD EPYC), summing to 53 s.", "Its runs, timed or not, include those on the perfect crystal, and any on an element, but not those behind its hull of competing phases."]}}